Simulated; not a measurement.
{"formula": "V4Cr2Mn3", "space_group": "P-3m1", "property": "magnetocrystalline anisotropy and orbital moments", "method": {"name": "r²SCAN with spin–orbit coupling, in the projected form, by second variation, summed by tetrahedra", "program": "dft", "known_error": "On 20 ferromagnetic metals in our tests, given their measured structures and orders, it had the measured easy direction for 16 and the anisotropy constant within a factor of two for 10, but another order can reverse its sign. r²SCAN has no unique form for spins that can tilt. On 60 random magnets with small cells, in the DFT code but with smearing, older PAW data and coarser k-meshes, the spin–orbit part in its multicollinear form, which we trust less, differed from the projected form's by a median of 21%, and had the other sign for 6. In the projected form, second variation came within 10% of self-consistent runs for 56 of the 58 of those that had both."}, "notes": ["The anisotropy is for 0 K, and includes the dipolar energy. We haven't tested the orbital moments against measurements.", "The remaining notes are on the crystal's structure and ground state.", "r²SCAN puts the magnetic metals Cr, Fe and Co too low in energy beside many of their compounds, so one that has been made can seem unstable, most of all where that element is among its competing phases.", "r²SCAN can give a metal moments that are too large, or that the real one lacks, and can choose the wrong order.", "r²SCAN's large moments on V made several metals' volumes over 5% too large in our tests."], "caution": "Some of these results are doubtful; see the notes after them.", "values": {"anisotropy_constant_MJ_per_m3": -0.036, "anisotropy_energy_meV_per_magnetic_atom": -0.0029, "easy_plane_at_right_angles_to": "c", "direction_is_clear_of_the_k_point_error": true, "orbital_moments_μB": {"spins along c": {"V1": -0.019, "V2": -0.023, "Cr": -0.007, "Mn1": 0.01, "Mn2": 0.007}, "spins along a": {"V1": -0.019, "V2": -0.024, "Cr": -0.008, "Mn1": 0.009, "Mn2": 0.009}}}, "structure": {"cell": {"a": 4.193, "c": 7.646}, "sites": [["V", "2c", 0, 0, 0.3343], ["V", "2d", "1/3", "2/3", 0.1104], ["Cr", "2d", "1/3", "2/3", 0.7771], ["Mn", "1a", 0, 0, 0], ["Mn", "2d", "1/3", "2/3", 0.4398]], "relaxed_in": "r²SCAN", "starting_structure": "a calculated one from the Alexandria database"}, "ground_state": {"method": "r²SCAN", "program": "dft", "energy_above_hull_meV_per_atom": 42, "magnetic_order": "antiferromagnetic"}, "notes_on_the_results": {"notes": ["In the calculated order, spins are opposed in all of the Mn2–V2 pairs at 2.52 Å and in all of the V1–V1 pairs at 2.53 Å. An element's sites are numbered as they come in the structure. The real crystal's pattern can be another.", "Spin–orbit coupling is added to the collinear state by second variation. In r²SCAN the spin moments within atomic spheres are V1 ±1.62, V2 ±1.61, Cr ±2.05, Mn1 ±2.34, Mn2 ±2.76 μB. The magnetic atoms are taken to be those of V1, V2, Cr, Mn1 and Mn2.", "The spins lie in the plane at right angles to c. Along c they cost 0.0029 meV per magnetic atom more, so K = −0.0362 MJ/m³, to within about 0.0063 from the k-points and how they are summed.", "In meV per magnetic atom, the energy along a less that along c is made of −0.0021 from spin–orbit coupling in second variation with smearing, +0.0010 from removing the smearing and −0.0018 from the dipolar fields between the atoms (without a sample's shape). Half the change in each element's spin–orbit energy is V −0.0012, Cr +0.0049, Mn −0.0057. That splits what two elements cause together equally between them, and would add up to the first part if second order were exact.", "Orbital moments are means over a site's atoms, projected on orthogonalised (Löwdin) atomic orbitals, in second variation, and positive where parallel to the atom's spin.", "The elements' parts nearly cancel, so second variation may be far off a self-consistent result.", "The dipolar part is summed over the spin density of the run without spin–orbit coupling. It leaves out each atom's field on itself, taking an atom to be all the points that lie nearest to it. With touching spheres as the atoms, it would be −0.0020 meV per magnetic atom, in place of −0.0018.", "In its projected form, r²SCAN sees the spin density only along the direction that is being tested, so a tilt of the spins away from that direction has no exchange field.", "The finest k-mesh has 1,800 points. The directions' energies are summed on it by tetrahedra, which have no smearing but converge more slowly with the k-mesh. The density, the spin and orbital moments and the elements' shares have a Gaussian smearing of 0.1 eV. The PAW data and the cutoff, of 528 eV, are the defaults of the DFT code."]}, "run_times": {"this_property": ["r²SCAN single point (18 atoms, 225 k-points, spin-polarised): 38 s on 4 vCPUs (Intel Xeon).", "NumPy and SciPy, dipolar sum over the spin density: 9 s on 4 vCPUs (Intel Xeon).", "r²SCAN single point with force-theorem magnetic anisotropy, continued from the converged state (18 atoms, 225 k-points, 1,800-point k-mesh for the non-self-consistent bands, spin-polarised): 10 min on 4 vCPUs (Intel Xeon).", "Together these used 43 vCPU-minutes."]}}